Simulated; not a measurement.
{"formula": "Sc5MgIr4", "space_group": "P4/mmm", "property": "Mössbauer parameters", "of": {"nucleus": "193Ir"}, "method": {"name": "r²SCAN", "program": "dft", "known_error": "These runs use's own PAW data, which differ from the ground state's."}, "notes": ["Spin–orbit coupling is left out, which can move the gradients at and beside Ir. In our tests it moved some heavy elements' by next to nothing, and Bi's in Bi₂Se₃ by over half."], "caution": "Some of these results are doubtful; see the notes after them.", "structure": {"cell": {"a": 3.215, "c": 17.286}, "sites": [["Sc", "1a", 0, 0, 0], ["Sc", "2g", 0, 0, 0.1866], ["Sc", "2g", 0, 0, 0.3722], ["Mg", "1d", 0.5, 0.5, 0.5], ["Ir", "2h", 0.5, 0.5, 0.0938], ["Ir", "2h", 0.5, 0.5, 0.2833]], "relaxed_in": "r²SCAN", "starting_structure": "a calculated one from the Alexandria database"}, "values": {"sites": {"Ir1": {"isomer_shift_mm_per_s": 1.12, "quadrupole_splitting_mm_per_s": -0.07, "Vzz_1e21_V_per_m2": -0.44, "asymmetry": 0, "Vzz_axis": "along c"}, "Ir2": {"isomer_shift_mm_per_s": 1.33, "quadrupole_splitting_mm_per_s": -0.27, "Vzz_1e21_V_per_m2": -1.72, "asymmetry": 0, "Vzz_axis": "along c"}}, "mean_isomer_shift_mm_per_s": 1.22}, "ground_state": {"method": "r²SCAN", "program": "dft", "energy_above_hull_meV_per_atom": 31, "magnetic_order": "none"}, "notes_on_the_results": {"notes": ["The parameters are for atoms at rest. Velocities are for the γ ray of 73 keV. The splitting has the sign of eQVzz, for the ground level's tabulated quadrupole moment Q of +751 mb (Stone, IAEA, INDC(NDS)-0833, 2021). A site's number counts its element's sites in the structure's order.", "At Ir1, a coarser mesh of k-points changes the quadrupole splitting by 0.01 mm/s.", "At Ir2, a coarser mesh of k-points changes the quadrupole splitting by 0.03 mm/s.", "By Löwdin's projections in the DFT code, Ir1's d orbitals hold 8.12 electrons, and dxy + dx²−y² − (dxz + dyz)/2 − dz² is −0.03, with z along the axis of Vzz; Ir2's d orbitals hold 8.13 electrons, and dxy + dx²−y² − (dxz + dyz)/2 − dz² is −0.03, with z along the axis of Vzz. These counts move charge from anions to cations, so they compare only between sites with like neighbours, and to about 0.03 electron. A positive imbalance makes Vzz more positive, but uneven p orbitals, which aren't counted, often outweigh it.", "The isomer shift is against Ir metal, from the density at the nucleus by a straight line that is fitted to the measured shifts of 7 sites. So few sites make the known error itself unsure, and five of them are complex ions, which we calculated in salts of our own choice.", "The remaining notes are on the crystal's structure and ground state.", "Started from a learned potential's guess instead, DFT relaxes the crystal into another form, with space group P4/mmm and 18.31 Å³ per atom, which is 6 meV per atom lower, and which the energy above the hull doesn't count."]}, "run_times": {"this_property": ["r²SCAN single point with electric field gradients (10 atoms, 2,166 k-points): 2.7 min on 4 vCPUs (Intel Xeon).", "r²SCAN single point with electric field gradients on a coarser k-mesh as a check (10 atoms, 1,176 k-points): 71 s on 4 vCPUs (Intel Xeon).", "r²SCAN single point (10 atoms, 484 k-points): 36 s on 4 vCPUs (Intel Xeon).", "Together these used 18 vCPU-minutes."]}}